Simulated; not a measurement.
{"formula": "Ge3TeSe2", "space_group": "P3m1", "property": "point defect", "of": {"defect": "Se vacancy", "site": ["Se", "1c", "2/3", "1/3", 0.1246]}, "method": {"name": "r²SCAN+rVV10 supercell at one k-point, searched from several starting structures in PBEsol, corrected for its size, and set against HSE06's band edges", "program": "VASP 6.6.1, with our DFT code for the band edges and the permittivity, and pydefect 0.10.1 for the correction", "known_error": "Seven anion vacancies' levels were 0.6 eV from measured ones on average; formation energies were 0.5 eV off for Schottky and Frenkel pairs, nearly all in halides, and a like calculation of neutral oxygen vacancies was 0.8 eV off."}, "notes": ["The remaining notes are on the crystal's structure and ground state.", "Without spin–orbit coupling, a narrow gap in r²SCAN+rVV10 of a compound of Sb, Te, Hg or Tl can be too wide as well as too narrow.", "With spin–orbit coupling a gap in r²SCAN+rVV10 is usually too narrow, so it needn't be nearer the real one than the gap without."], "caution": "Some of these results are doubtful; see the notes after them.", "structure": {"cell": {"a": 4.007, "c": 10.456}, "sites": [["Ge", "1a", 0, 0, 0], ["Ge", "1b", "1/3", "2/3", 0.323], ["Ge", "1c", "2/3", "1/3", 0.6801], ["Te", "1a", 0, 0, 0.4702], ["Se", "1b", "1/3", "2/3", 0.8038], ["Se", "1c", "2/3", "1/3", 0.1246]], "relaxed_in": "r²SCAN+rVV10", "starting_structure": "a calculated one from the Open Quantum Materials Database"}, "values": {"host_band_gap_eV": 0.69, "stable_charges": [2, 0], "further_charges_may_be_stable": true, "transition_levels": [{"charges": "+2/0", "above_valence_band_eV": 0.34, "below_conduction_band_eV": 0.35}], "formation_energy_with_fermi_level_at_valence_band_top_eV": {"+2": 1.49, "+1": 1.95, "0": 2.17}, "formation_energy_with_fermi_level_in_mid_gap_eV": 2.17, "growth_for_these_energies": {"favours_the_defect": "most", "chemical_potentials_from_elements_at_0_K_eV": {"Se": -0.48}, "in_equilibrium_with": ["the phases into which the crystal would decompose, in its place", "elemental Ge", "solid GeSe from Alexandria"]}, "opposite_growth": {"chemical_potentials_from_elements_at_0_K_eV": {"Se": -0.42}, "in_equilibrium_with": ["the phases into which the crystal would decompose, in its place", "solid GeSe from Alexandria", "solid GeSe₂ from the Materials Project"], "adds_to_formation_energy_eV": 0.06}, "capture_of_a_carrier": {"charge_before": 1, "captures": "hole", "zero_phonon_line_eV": 0.46, "relaxation_energy_eV": 0.2, "mean_phonon_energy_meV": 13, "huang_rhys_factor": 16.0, "classical_barrier_to_nonradiative_capture_eV": 0.08, "emission_peak_if_radiative_eV": 0.26, "emission_width_at_300_K_eV": 0.24}}, "ground_state": {"method": "r²SCAN+rVV10", "program": "our DFT code", "energy_above_hull_meV_per_atom": 55, "magnetic_order": "none"}, "notes_on_the_results": {"notes": ["Charges from +2 to 0 were calculated, in a supercell of 54 atoms whose images lie 12.0 Å apart. There, at one mean-value k-point, away from Γ, VASP relaxed eight defect structures with PBEsol, and then, with r²SCAN+rVV10, the best at each charge that the defect held. A relaxation stops, often at its first step in the second functional, once it is predicted to gain under 4 meV more in the first or 8 meV in the second, and that gain is counted. One that runs out of steps may have up to 50 meV left. The size correction (after Kumagai and Oba) uses a static permittivity of 35 to 99 by axis. Of two sites it is on the one that is lowest at a charge of +2, by 0.32 eV in PBEsol. Its other charges were started only there, and on another site its levels may differ.", "Aligned by the mean electrostatic potential, HSE06's valence-band top lies 0.06 eV below r²SCAN+rVV10's, and its conduction-band bottom 0.09 eV above r²SCAN+rVV10's, whose gap is 0.54 eV with the supercell's settings. These values leave out spin–orbit coupling, which narrows the ground state's gap by 0.12 eV. Unless it is said below, a deep level stays put while those edges move, so its depth changes by that edge's shift.", "The level (+2/0) takes more than one electron at once (negative U), and there the charge +1 lies 0.12 eV higher.", "At a charge of +2, its 6 nearest Ge (at first 2.66 to 3.11 Å away) move by up to 0.3 Å outwards and 0.1 Å inwards. At a charge of 0, its 6 nearest Ge (at first 2.66 to 3.11 Å away) move by up to 0.2 Å outwards and 0.5 Å inwards.", "These energies put the crystal 55 meV per atom above its competing phases of other formulas, so it is taken as level with them, which narrows the chemical potentials' range or fixes them.", "At a charge of +1 the defect can capture a hole from the valence-band top, which frees 0.46 eV. The atoms then move, by 3.2 amu^½ Å in mass-weighted distance, and give 0.20 eV to phonons, so the emission peaks at 0.26 eV. Of that relaxation, 0.08 eV is the correction for the cell's size, mostly for the ions' polarisation beyond it. The motion and its forces are only those within the cell. By the forces that set off that motion, the phonons' mean energy is 13 meV, and so the Huang–Rhys factor is 16. That makes the band 0.12 eV wide at half its height in the cold, and 0.24 eV at 300 K. The two states' parabolas cross 0.08 eV up, which is the classical barrier to capture without light. Any error in HSE06's gap passes into these energies. This capture is at the level (+2/+1), 0.46 eV above the valence-band top and 0.23 eV below the conduction-band bottom. That isn't among the levels above, since the state at a charge of +1 misses being stable by 0.12 eV where it comes nearest. In that state, with one unpaired electron and 59% of the atoms' spin on three Ge, its 6 nearest Ge (at first 2.66 to 3.11 Å away) move by up to 0.2 Å outwards and 0.1 Å inwards. Stiff modes rule the phonons' mean energy, so the Huang–Rhys factor is a lower bound. In our tests in GaN, this method's emission peaks were 0.15 to 0.9 eV too low.", "No run was made at a negative charge, since the search stops where PBEsol shows no level of the defect's own for more electrons, so such a state isn't ruled out.", "With the Fermi level at the conduction-band bottom, Te on Se's site and a distant vacancy of Te together cost 2.3 eV less, so there this vacancy may turn into such a pair. A separate search, for the crystal's doping limits, found this defect lower, with a formation energy at the valence-band top of 1.51 eV at a charge of −2 and 1.99 eV at −3, though perhaps on another site. So a stable charge or a level may be missing or wrong here.", "No growth is in equilibrium with so unstable a crystal. Its own atoms' chemical potentials are on average 0.06 eV higher than those that are used, and one element's may be many times that, which would shift the formation energies, but not the levels."]}, "run_times": {"this_property": ["Our DFT code, r²SCAN single point, 2 runs (6 atoms): 5 s (72 k-points) and 8 s (243 k-points) on 4 vCPUs.", "Our DFT code, r²SCAN single point with band energies (6 atoms, 192 k-points, bands at 124 k-points): 11 s on 16 vCPUs (Intel Xeon).", "Our DFT code, r²SCAN single point with band energies, 2 runs (6 atoms, 192 k-points): 6 s (bands at 15 k-points) and 14 s (bands at 39 k-points) on 4 vCPUs.", "Our DFT code, HSE06 single point with band energies, 2 runs (6 atoms, 144 k-points): 58 s (bands at 1 k-point) and 1.9 min (bands at 5 k-points) on 16 vCPUs.", "Our DFT code, r²SCAN single point with band energies (6 atoms, 144 k-points, bands at 4 k-points): 9 s on 4 vCPUs (Intel Xeon Platinum 8488C).", "Our DFT code, r²SCAN DFPT Γ-point phonons, permittivity and Born charges with their ground state (6 atoms, 243 k-points, 1,125-point k-mesh for the density and further k-points of its own for the field's response): 12 min on 4 vCPUs (Intel Xeon Platinum 8488C).", "pydefect, finite-size charge corrections, 9 runs: 2 to 3 s each on 4 vCPUs, summing to 21 s.", "Its runs, timed or not, include those on the perfect crystal, and any on an element, but not those behind its hull of competing phases."]}}